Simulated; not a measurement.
{"formula": "PbB4O7", "space_group": "Pmn2_1", "property": "spin–orbit splittings at the band edges", "method": {"name": "r²SCAN with spin–orbit coupling", "program": "dft", "known_error": "In our tests on 11 semiconductors with no atom heavier than tellurium, r²SCAN's split-off energies were typically 5% under the measured ones (in Carrier and Wei, arXiv:cond-mat/0403409), while its gaps are usually too narrow, and its spin splittings have had only one test against measurement (Sakano et al., arXiv:1205.3005)."}, "notes": ["The bands, and so the gap, were made self-consistent with spin–orbit coupling, with no atom moved.", "Coordinates of k are in the reciprocal axes of the conventional cell.", "The remaining notes are on the crystal's structure and ground state.", "The gap in r²SCAN is typically 20 to 30% too narrow, by our tests.", "With spin–orbit coupling a gap in r²SCAN is usually too narrow, so it needn't be nearer the real one than the gap without."], "structure": {"cell": {"a": 10.858, "b": 4.46, "c": 4.249}, "sites": [["Pb", "2a", 0, 0.1962, 0], ["B", "4b", 0.1221, 0.6741, 0.4926], ["B", "4b", 0.2485, 0.8233, 0.9653], ["O", "2a", 0, 0.7641, 0.3852], ["O", "4b", 0.1367, 0.7304, 0.8245], ["O", "4b", 0.1446, 0.3609, 0.419], ["O", "4b", 0.2194, 0.872, 0.3197]], "relaxed_in": "r²SCAN", "starting_structure": "a measured one from the Crystallography Open Database"}, "values": {"r²SCAN_gap_without_the_coupling_eV": 4.8, "r²SCAN_gap_with_the_coupling_eV": 4.22, "valence_top_at": "zone-boundary point k = (0, 0.5, 0)", "conduction_bottom_at": "Γ", "valence_spin_splitting_meV": 0, "valence_spin_splitting_coefficient_α_eV_Å": "under 0.05", "conduction_spin_splitting_meV": 0, "conduction_spin_splitting_coefficient_α_eV_Å": "under 0.05"}, "ground_state": {"method": "r²SCAN", "program": "dft", "energy_above_hull_meV_per_atom": 0, "magnetic_order": "none"}, "notes_on_the_results": {"notes": ["Without the coupling, neither edge is a threefold level that lies clear of the other bands, so no split-off energy is given.", "Spins at the valence edge: the band's two branches lie within 1 meV of each other. Near the zone-boundary point k = (0, 0.5, 0) they have no splitting that is linear in k, or one with a coefficient under 0.05 eV Å. The fit gives about 0.042, which is too small to be resolved here.", "Spins at the conduction edge: the band's two branches lie within 1 meV of each other. Near Γ they have no splitting that is linear in k, or one with a coefficient under 0.05 eV Å. The fit gives about 0.032, which is too small to be resolved here."]}, "run_times": {"this_property": ["r²SCAN+SOC single point with band energies (24 atoms, 60 k-points, with a search for the band edges over many further k-points): 53 s on 16 vCPUs (AMD EPYC)."]}}